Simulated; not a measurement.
{"film": "amorphous Ga₂O₃", "defect": "one H in an oxygen vacancy", "method": "Plane-wave PAW DFT in VASP 6.6.1, with the potentials In_d, Ga_d_GW, Zn, O and H, at 450 eV, in a periodic amorphous cell of about 72 metal atoms, made self-consistent at the one k-point (¼, ¼, ¼). Each run begins with a rough one in PBEsol, which in a charged cell gives a BRMIX warning, as it starts from neutral atoms. Every run is a single point at a structure that r²SCAN relaxed in our DFT code, in a cell that a learned potential had quenched. A defect's structure is a minimum from a search about one site. It needn't be the lowest there, nor its charge the stable one. The cell has one defect for about 100 O, and a uniform background cancels any charge. Its O are matched to the perfect film's by the least movement, which also names any vacant site, and a distance from the defect is from the nearest of that site and its H. r²SCAN and LAK are meta-GGAs, and HSE06 is a screened hybrid. A quadrupole coupling, as NMR sees it, is C_Q = eQV_zz/h, where V_zz is the largest principal value in size of the electric field gradient at the nucleus, with the atoms at rest and no spin. η is that tensor's asymmetry, from 0 to 1, and near 1 the sign of C_Q means little. Q is 2.85783 for ²H, −25.58 for ¹⁷O, 772 for ¹¹⁵In, 107 for ⁷¹Ga and 122 for ⁶⁷Zn, in mb (Pyykkö, Mol. Phys. 116, 1328, 2018), the last good to 8%. The cores are frozen, so their polarisation is left out. The atoms described are any H, any hydroxyl's O, the nearest metal to any H on metal and, where electrons are trapped, the nearby metal or pair of metals whose spheres gain most s electrons in r²SCAN. Beside an H, those must also match the metals that hold the electrons in our DFT code. If that leaves no O or no metal, the most changed one is added, which is that within 4 Å whose 1s level the defect moves most, up or down. In, Ga and Zn count as bonded to O within 2.65, 2.35 and 2.5 Å, and to H within 2.45, 2.2 and 2.25, and H to O within 1.3.", "film's_making": "The film is modelled by 8 cubic, periodic and stoichiometric cells of 180 atoms, with no surface and no hydrogen of their own. A learned potential cooled each from a melt, at 10 K/ps from 1,900 to 700 K, at no pressure. r²SCAN relaxed the cells to zero pressure, though a cube keeps a shear stress of about 1 GPa, and aged them: it put a vacancy (neutral, and +2) or a proton at each O, or a hydride beside each metal atom, relaxed, undid that and relaxed again, and kept any form that was over 0.04 eV lower with no O–O or metal–metal bond. A wider search can still find lower ones. A sputtered or ALD film isn't made so, and its structure may differ.", "known_errors": "Against PySCF's r²SCAN with all electrons in 11 small molecules, the gradients at In, Ga and Zn were on average 10 to 12% too small with the usual potentials, and 2 to 4% with semicore ones, which free the next s and p shells. With either they were about 4% too small at O, and 3% too large at H. In four cells of amorphous InGaZnO₄, semicore potentials raised In's by 10%, Ga's by 9% and Zn's by 4%. No value here is corrected for that. In five defects' cells with the usual potentials, a cutoff of 600 eV or four k-points moved an element's in r²SCAN by under 1% on average. No larger cell was tried, and no second code has repeated a film.", "lab_check": "Against seven measured couplings of Zn, Ga and O in crystalline oxides and hydroxides, r²SCAN's median miss was 20%, which misses our bar of 15%, LAK's 20% and HSE06's 18%. r²SCAN's were 20 to 26% too small at three Ga, 43% at the one Zn, and up to 17% too large at three O. With semicore potentials, which we tried afterwards, its median miss was 18%. We found none at In or H, or in a film.", "series": "Quadrupole couplings: single H atoms in oxygen vacancies in amorphous Ga₂O₃", "cell": {"name": "cell 5, site 112", "atoms_with_no_defect": "Ga72 O108", "side_Å": 12.87, "film's_density_g/cm³": 5.26}, "charge": "−1", "hydrogen_is": "H on metal", "metals_about_the_vacant_site_in_the_perfect_film": "Ga3", "atoms_within_4_Å_of_the_defect_or_described_below,_by_their_numbers_in_this_cell,_xyz_in_Å": "the vacant site: 0.48 -0.49 -0.87; H 179: 0.00 0.00 0.00; Ga 19: -1.22 -0.92 -0.12; Ga 11: 1.87 0.75 -0.95; Ga 23: 1.96 -1.58 -1.63; O 141: 0.20 0.99 -2.86; Ga 56: -0.49 -0.71 -3.22; O 77: -1.74 -1.26 -1.89; O 145: -2.46 -0.15 1.00; O 91: 2.39 0.92 0.93; O 157: 0.99 2.45 -0.79; O 148: 1.12 -1.62 -3.36; O 109: -1.13 -2.60 0.55; O 178: 1.48 -3.21 -0.97; O 85: -0.46 2.02 2.04; Ga 1: -1.57 0.63 2.48; Ga 38: -0.67 2.37 -1.81; Ga 13: 1.44 2.10 2.00; O 123: -1.79 2.68 -0.32; Ga 32: 0.46 -3.55 0.41; O 76: -0.76 -0.84 3.20; O 146: 3.47 1.45 -1.71; O 79: -2.34 1.42 -2.47; O 156: 3.57 -1.74 0.86; O 84: 3.76 -2.01 -1.94", "about_this_form": ["A wider search in r²SCAN has since found a lower form at this site and charge.", "Its H is bonded as at charge +1, and metals nearby trap the two further electrons. Except in Ga-rich films with no In, such forms nearly always lie over their site's form at +1 in HSE06, even with the Fermi level at the conduction edge."], "nuclei": [{"nucleus": "²H of atom 179", "is": "an H on metal", "neighbours_(and_how_many_O_each_metal_has)": "Ga at 1.53 Å (3 O); nearest O at 2.65 and 2.73 Å", "C_Q_MHz": {"r²SCAN": 0.09, "LAK": 0.094, "HSE06": 0.091}, "η": {"r²SCAN": 0.05, "LAK": 0.05, "HSE06": 0.05}}, {"nucleus": "¹⁷O of atom 178", "is": "the most changed O within 4 Å", "neighbours_(and_how_many_O_each_metal_has)": "Ga at 1.75 Å (4 O), Ga at 1.82 Å (3 O)", "from_the_defect_Å": 2.9, "in_the_perfect_film": "Ga at 1.79 Å (4 O), Ga at 1.83 Å (4 O)", "moved_from_there_Å": 0.84, "in_the_perfect_film_in_r²SCAN": {"C_Q_MHz": 5.49, "η": 0.86}, "C_Q_MHz": {"r²SCAN": -5.05, "LAK": -4.7, "HSE06": -5.3}, "η": {"r²SCAN": 0.97, "LAK": 0.98, "HSE06": 0.93}}, {"nucleus": "⁷¹Ga of atom 19", "is": "the nearest metal to an H on metal", "neighbours": "O at 1.82, 1.84 and 1.87 Å; H at 1.53 Å; nearest metal Ga at 3.05 Å", "from_the_defect_Å": 1.53, "in_the_perfect_film": "O at 1.80, 1.82, 1.82 and 1.85 Å; nearest metal Ga at 2.85 Å", "moved_from_there_Å": 0.11, "in_the_perfect_film_in_r²SCAN": {"C_Q_MHz": 13.2, "η": 1.0}, "C_Q_MHz": {"r²SCAN": -23.6, "LAK": -23.3, "HSE06": -24.0}, "η": {"r²SCAN": 0.49, "LAK": 0.49, "HSE06": 0.49}}, {"nucleus": "⁷¹Ga of atom 11", "is": "a metal with a share of the trapped electrons", "neighbours": "O at 1.90, 1.93 and 1.96 Å; nearest metal Ga at 2.43 Å", "from_the_defect_Å": 1.86, "in_the_perfect_film": "O at 1.87, 1.87, 1.88, 1.95 and 2.25 Å; nearest metal Ga at 2.90 Å", "moved_from_there_Å": 0.38, "s_electrons_gained_in_r²SCAN": 0.14, "in_the_perfect_film_in_r²SCAN": {"C_Q_MHz": -15.3, "η": 0.74}, "C_Q_MHz": {"r²SCAN": -32.7, "LAK": -34.3, "HSE06": -33.8}, "η": {"r²SCAN": 0.37, "LAK": 0.35, "HSE06": 0.36}}, {"nucleus": "⁷¹Ga of atom 23", "is": "a metal with a share of the trapped electrons", "neighbours": "O at 1.82, 1.88 and 1.93 Å; nearest metal Ga at 2.43 Å", "from_the_defect_Å": 1.99, "in_the_perfect_film": "O at 1.83, 1.85, 1.86 and 1.91 Å; nearest metal Ga at 2.94 Å", "moved_from_there_Å": 1.79, "s_electrons_gained_in_r²SCAN": 0.12, "in_the_perfect_film_in_r²SCAN": {"C_Q_MHz": 15.3, "η": 0.18}, "C_Q_MHz": {"r²SCAN": -26.5, "LAK": -27.9, "HSE06": -27.8}, "η": {"r²SCAN": 0.22, "LAK": 0.21, "HSE06": 0.22}}], "other_atoms_within_4_Å": {"columns": "the atom (and its neighbours), its distance from the defect in Å, C_Q in MHz in the perfect film in r²SCAN, the same here in r²SCAN, LAK and HSE06, and η here in r²SCAN", "rows": ["O 141 (Ga3, was Ga4) 2.49 2.21 3.70 3.58 3.82 0.77", "Ga 56 (4 O, was 5 O) 2.55 8.3 14.2 14.1 14.4 0.75", "O 77 (Ga3) 2.56 5.73 6.51 6.16 6.66 0.38", "O 145 (Ga3) 2.65 4.49 3.80 3.60 3.93 0.25", "O 91 (Ga3) 2.73 5.37 5.07 4.72 5.28 0.69", "O 157 (Ga3) 2.76 5.56 5.72 5.43 5.87 0.48", "O 148 (Ga3) 2.81 6.82 5.18 4.89 5.29 0.45", "O 109 (Ga3) 2.89 4.89 4.56 4.19 4.76 0.51", "O 85 (Ga3) 2.91 6.53 6.79 6.44 6.95 0.39", "Ga 1 (4 O) 3.00 18.7 18.4 18.6 19.3 0.01", "Ga 38 (5 O) 3.06 17.6 -15.5 -15.6 -16.2 0.60", "Ga 13 (4 O) 3.24 8.2 6.9 6.8 7.2 0.74", "O 123 (Ga3) 3.24 5.43 5.77 5.44 5.93 0.71", "Ga 32 (4 O) 3.32 -21.1 -26.4 -26.4 -27.7 0.62", "O 76 (Ga3) 3.40 4.78 4.98 4.73 5.06 0.08", "O 146 (Ga3) 3.66 6.65 6.18 5.83 6.34 0.16", "O 79 (Ga3) 3.69 4.77 4.86 4.60 4.99 0.78", "O 156 (Ga3) 3.76 4.83 4.53 4.21 4.69 0.33", "O 84 (Ga3) 3.77 5.53 5.01 4.67 5.25 0.20"]}, "run_times": ["r²SCAN ground state, with core levels and field gradients, in VASP, 2 runs (180 atoms): 642 to 764 s each on 16 vCPUs (AMD EPYC).", "LAK ground state, with core levels and field gradients, in VASP (180 atoms): 686 s on 16 vCPUs (Intel Xeon).", "HSE06 ground state, with core levels and field gradients, in VASP (180 atoms): 2,878 s on 16 vCPUs (Intel Xeon)."]}